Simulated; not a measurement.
{"series": "Ions by the loss of CH2SiMe3 from M(CH2SiMe3)Cl3, in the gas", "what_changes": "the central atom, M", "about": "These values are gathered from the members' own records, and the series may have further members that aren't given here. A pair of members is compared in the methods that have both. The methods disagree on it if two put it in opposite orders, each by more than any stated margin, and it's otherwise too close to tell if one is within that margin. Signs are counted likewise. A percentage is null where the mean size is within the margin. Agreement between methods doesn't show that they're right.", "quantities": [{"quantity": "the threshold at 0 K of dissociative attachment, with the electron on what is lost, in eV", "methods_and_checks": ["A threshold is the least energy that an electron has to bring for the parts at rest, with no barrier or resonance calculated, and a negative one means that the step gives out energy. Single points in PySCF, in a triple-zeta basis with diffuse functions (quadruple zeta for CCSD(T)), on ωB97X-D3(BJ) structures, with a shared spin–orbit shift and, unless the value is vertical, zero-point energy. A member may never have been made. Each ion has the lowest form that any start reached. Other isomers weren't searched for, and may lie lower. Thresholds of attachment aren't checked against measurements."], "members": [{"member": "e⁻ + Ti(CH2SiMe3)Cl3 → TiCl3 + CH2SiMe3⁻", "ωB97M-V": 1.4, "PBE0-D3(BJ)": 1.63, "r²SCAN-D4": 1.78, "B2GP-PLYP-D3(BJ)": 1.8}, {"member": "e⁻ + Zr(CH2SiMe3)Cl3 → ZrCl3 + CH2SiMe3⁻", "ωB97M-V": 2.3, "PBE0-D3(BJ)": 2.41, "r²SCAN-D4": 2.33, "B2GP-PLYP-D3(BJ)": 2.47}, {"member": "e⁻ + Hf(CH2SiMe3)Cl3 → HfCl3 + CH2SiMe3⁻", "ωB97M-V": 2.72, "PBE0-D3(BJ)": 2.78, "r²SCAN-D4": 2.68, "B2GP-PLYP-D3(BJ)": 2.84}, {"member": "e⁻ + Si(CH2SiMe3)Cl3 → SiCl3 + CH2SiMe3⁻", "ωB97M-V": 3.28, "PBE0-D3(BJ)": 3.21, "r²SCAN-D4": 3.03, "B2GP-PLYP-D3(BJ)": 3.25, "CCSD(T)": 3.19}, {"member": "e⁻ + Ge(CH2SiMe3)Cl3 → GeCl3 + CH2SiMe3⁻", "ωB97M-V": 2.56, "PBE0-D3(BJ)": 2.61, "r²SCAN-D4": 2.43, "B2GP-PLYP-D3(BJ)": 2.69}, {"member": "e⁻ + Sn(CH2SiMe3)Cl3 → SnCl3 + CH2SiMe3⁻", "ωB97M-V": 2.16, "PBE0-D3(BJ)": 2.2, "r²SCAN-D4": 2.01, "B2GP-PLYP-D3(BJ)": 2.25}], "agreement": {"margin": 0.05, "all methods": {"on_each_member's_sign": {"agree": 6, "disagree": 0}, "on_each_pair's_order": {"agree": 15, "disagree": 0}}, "PBE0-D3(BJ) against ωB97M-V": {"on_each_member's_sign": {"agree": 6, "disagree": 0}, "on_each_pair's_order": {"agree": 15, "disagree": 0}, "mean_difference": 0.07, "mean_absolute_difference_as_percent_of_the_mean_size": 3.9, "mean_absolute_difference_in_changes_between_members_as_percent_of_their_mean_size": 15.2}, "r²SCAN-D4 against ωB97M-V": {"on_each_member's_sign": {"agree": 6, "disagree": 0}, "on_each_pair's_order": {"agree": 15, "disagree": 0}, "mean_difference": -0.0267, "mean_absolute_difference_as_percent_of_the_mean_size": 6.8, "mean_absolute_difference_in_changes_between_members_as_percent_of_their_mean_size": 33.3}, "B2GP-PLYP-D3(BJ) against ωB97M-V": {"on_each_member's_sign": {"agree": 6, "disagree": 0}, "on_each_pair's_order": {"agree": 15, "disagree": 0}, "mean_difference": 0.147, "mean_absolute_difference_as_percent_of_the_mean_size": 6.5, "mean_absolute_difference_in_changes_between_members_as_percent_of_their_mean_size": 21.2}}}, {"quantity": "the threshold at 0 K of dissociative ionisation, in eV", "methods_and_checks": ["A threshold is the least energy that an electron has to bring for the parts at rest, with no barrier or resonance calculated, and a negative one means that the step gives out energy. Single points in PySCF, in a triple-zeta basis with diffuse functions (quadruple zeta for CCSD(T)), on ωB97X-D3(BJ) structures, with a shared spin–orbit shift and, unless the value is vertical, zero-point energy. A member may never have been made. Each ion has the lowest form that any start reached. Other isomers weren't searched for, and may lie lower. The check that follows covers only the members that are marked as within it. On 16 measured thresholds of dissociative ionisation (of halomethanes, three hydrides and three carbonyls), ωB97M-V is off by a mean of 0.25 eV (2.1%), which passes the limit of 3% that was set beforehand, as do its trends."], "members": [{"member": "e⁻ + Ti(CH2SiMe3)Cl3 → TiCl3⁺ + CH2SiMe3 + 2 e⁻", "ωB97M-V": 11.44, "PBE0-D3(BJ)": 11.33, "r²SCAN-D4": 11.13, "B2GP-PLYP-D3(BJ)": 11.34}, {"member": "e⁻ + Zr(CH2SiMe3)Cl3 → ZrCl3⁺ + CH2SiMe3 + 2 e⁻", "ωB97M-V": 11.05, "PBE0-D3(BJ)": 10.95, "r²SCAN-D4": 10.78, "B2GP-PLYP-D3(BJ)": 11.09}, {"member": "e⁻ + Hf(CH2SiMe3)Cl3 → HfCl3⁺ + CH2SiMe3 + 2 e⁻", "ωB97M-V": 11.36, "PBE0-D3(BJ)": 11.25, "r²SCAN-D4": 11.14, "B2GP-PLYP-D3(BJ)": 11.38}, {"member": "e⁻ + Si(CH2SiMe3)Cl3 → SiCl3⁺ + CH2SiMe3 + 2 e⁻", "ωB97M-V": 11.9, "PBE0-D3(BJ)": 11.88, "r²SCAN-D4": 11.69, "B2GP-PLYP-D3(BJ)": 11.87, "CCSD(T)": 11.93}, {"member": "e⁻ + Ge(CH2SiMe3)Cl3 → GeCl3⁺ + CH2SiMe3 + 2 e⁻", "ωB97M-V": 11.91, "PBE0-D3(BJ)": 11.86, "r²SCAN-D4": 11.71, "B2GP-PLYP-D3(BJ)": 11.93}, {"member": "e⁻ + Sn(CH2SiMe3)Cl3 → SnCl3⁺ + CH2SiMe3 + 2 e⁻", "ωB97M-V": 11.7, "PBE0-D3(BJ)": 11.62, "r²SCAN-D4": 11.48, "B2GP-PLYP-D3(BJ)": 11.72}], "agreement": {"margin": 0.05, "all methods": {"on_each_member's_sign": {"agree": 6, "disagree": 0}, "on_each_pair's_order": {"agree": 13, "disagree": 0, "too_close_to_tell": 2}}, "PBE0-D3(BJ) against ωB97M-V": {"on_each_member's_sign": {"agree": 6, "disagree": 0}, "on_each_pair's_order": {"agree": 14, "disagree": 0, "too_close_to_tell": 1}, "mean_difference": -0.0783, "mean_absolute_difference_as_percent_of_the_mean_size": 0.7, "mean_absolute_difference_in_changes_between_members_as_percent_of_their_mean_size": 10.5}, "r²SCAN-D4 against ωB97M-V": {"on_each_member's_sign": {"agree": 6, "disagree": 0}, "on_each_pair's_order": {"agree": 13, "disagree": 0, "too_close_to_tell": 2}, "mean_difference": -0.238, "mean_absolute_difference_as_percent_of_the_mean_size": 2.1, "mean_absolute_difference_in_changes_between_members_as_percent_of_their_mean_size": 11.8}, "B2GP-PLYP-D3(BJ) against ωB97M-V": {"on_each_member's_sign": {"agree": 6, "disagree": 0}, "on_each_pair's_order": {"agree": 13, "disagree": 0, "too_close_to_tell": 2}, "mean_difference": -0.005, "mean_absolute_difference_as_percent_of_the_mean_size": 0.3, "mean_absolute_difference_in_changes_between_members_as_percent_of_their_mean_size": 13.8}}}, {"quantity": "the threshold at 0 K of dissociative attachment, with the electron on what remains, in eV", "methods_and_checks": ["A threshold is the least energy that an electron has to bring for the parts at rest, with no barrier or resonance calculated, and a negative one means that the step gives out energy. Single points in PySCF, in a triple-zeta basis with diffuse functions (quadruple zeta for CCSD(T)), on ωB97X-D3(BJ) structures, with a shared spin–orbit shift and, unless the value is vertical, zero-point energy. A member may never have been made. Each ion has the lowest form that any start reached. Other isomers weren't searched for, and may lie lower. Thresholds of attachment aren't checked against measurements."], "members": [{"member": "e⁻ + Ti(CH2SiMe3)Cl3 → TiCl3⁻ + CH2SiMe3", "ωB97M-V": 0.09, "PBE0-D3(BJ)": 0.32, "r²SCAN-D4": 0.63, "B2GP-PLYP-D3(BJ)": 0.59}, {"member": "e⁻ + Zr(CH2SiMe3)Cl3 → ZrCl3⁻ + CH2SiMe3", "note": "The methods disagree on the spin of ZrCl3⁻: the triplet is lower in PBE0-D3(BJ), by up to 0.02 eV. The relaxed ZrCl3⁻ is taken as the singlet in every method. In the reference determinant of B2GP-PLYP-D3(BJ), ZrCl3⁻ is a mixture of spins (⟨S²⟩ is 0.62, against 0.00 for a pure singlet), which makes B2GP-PLYP-D3(BJ) less sure.", "ωB97M-V": 1.75, "PBE0-D3(BJ)": 1.85, "r²SCAN-D4": 1.73, "B2GP-PLYP-D3(BJ)": 1.96}, {"member": "e⁻ + Hf(CH2SiMe3)Cl3 → HfCl3⁻ + CH2SiMe3", "ωB97M-V": 2.25, "PBE0-D3(BJ)": 2.3, "r²SCAN-D4": 2.26, "B2GP-PLYP-D3(BJ)": 2.29}, {"member": "e⁻ + Si(CH2SiMe3)Cl3 → SiCl3⁻ + CH2SiMe3", "ωB97M-V": 1.12, "PBE0-D3(BJ)": 1.14, "r²SCAN-D4": 1.02, "B2GP-PLYP-D3(BJ)": 1.19, "CCSD(T)": 1.18}, {"member": "e⁻ + Ge(CH2SiMe3)Cl3 → GeCl3⁻ + CH2SiMe3", "ωB97M-V": -0.45, "PBE0-D3(BJ)": -0.41, "r²SCAN-D4": -0.6, "B2GP-PLYP-D3(BJ)": -0.34}, {"member": "e⁻ + Sn(CH2SiMe3)Cl3 → SnCl3⁻ + CH2SiMe3", "ωB97M-V": -1.06, "PBE0-D3(BJ)": -1.07, "r²SCAN-D4": -1.27, "B2GP-PLYP-D3(BJ)": -1.09}], "agreement": {"margin": 0.05, "all methods": {"on_each_member's_sign": {"agree": 6, "disagree": 0}, "on_each_pair's_order": {"agree": 15, "disagree": 0}}, "PBE0-D3(BJ) against ωB97M-V": {"on_each_member's_sign": {"agree": 6, "disagree": 0}, "on_each_pair's_order": {"agree": 15, "disagree": 0}, "mean_difference": 0.0717, "mean_absolute_difference_as_percent_of_the_mean_size": 6.7, "mean_absolute_difference_in_changes_between_members_as_percent_of_their_mean_size": 6.0}, "r²SCAN-D4 against ωB97M-V": {"on_each_member's_sign": {"agree": 6, "disagree": 0}, "on_each_pair's_order": {"agree": 15, "disagree": 0}, "mean_difference": 0.0117, "mean_absolute_difference_as_percent_of_the_mean_size": 15.3, "mean_absolute_difference_in_changes_between_members_as_percent_of_their_mean_size": 17.8}, "B2GP-PLYP-D3(BJ) against ωB97M-V": {"on_each_member's_sign": {"agree": 6, "disagree": 0}, "on_each_pair's_order": {"agree": 15, "disagree": 0}, "mean_difference": 0.15, "mean_absolute_difference_as_percent_of_the_mean_size": 14.3, "mean_absolute_difference_in_changes_between_members_as_percent_of_their_mean_size": 13.2}}}]}